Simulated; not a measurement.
{"formula": "Zr2SnC", "space_group": "P6_3/mmc", "property": "the elastic constants, and the bulk, shear and Young's moduli", "method": {"name": "small strains, starting from the crystal as relaxed in optB86b-vdW", "program": "VASP 6.6.1", "run_in": "optB86b-vdW", "as_run": ["VASP strained the relaxed crystal, in optB86b-vdW."], "in_general": "The cell is strained slightly along each independent direction, its atoms are relaxed, and the elastic constants are read from the stresses, in the ground state's own method and magnetic order. The moduli are Hill's means for a dense polycrystal at 0 K. They say how a perfect crystal gives at first, and nothing of when it yields or breaks. Our DFT code, VASP or ABINIT gives the forces and stresses, and our own scripts fit the constants to them. Outside our DFT code they also relax the atoms, and they correct VASP's stress for its cutoff."}, "notes": ["VASP strained the relaxed crystal, in optB86b-vdW."], "structure": {"cell": {"a": 3.365, "c": 14.578}, "sites": [["Zr", "4f", "1/3", "2/3", 0.5855], ["Sn", "2c", "1/3", "2/3", 0.25], ["C", "2a", 0, 0, 0]], "relaxed_in": "optB86b-vdW", "starting_structure": "a calculated one from the Materials Project"}, "values": {"bulk_modulus_in_GPa": 136, "shear_modulus_in_GPa": 85, "Young's_modulus_in_GPa": 211}, "notes_on_the_results": {"notes": ["Elastic constants in GPa (atoms relaxed under strains of about 2%, x along a and y in the plane of a and b): C₁₁ = 235, C₁₂ = 68.3, C₁₃ = 95.0, C₃₃ = 243, C₄₄ = 96.1.", "A polycrystal, by Hill's mean: bulk modulus 136 GPa, shear modulus 84.8 GPa, Young's modulus 211 GPa, Poisson's ratio 0.24."]}, "run_times": {"this_calculation": ["The learned potential PET-OMat, finite-difference Hessian to precondition DFT's relaxation, 4 runs (8 atoms): 9 to 10 s each on 4 vCPUs (AMD EPYC), summing to 38 s.", "VASP, optB86b-vdW relaxation in a fixed cell for the elastic constants, 4 runs (8 atoms, 2,000 k-points): from 5.2 min (2 steps) to 29 min (3 steps) on 16 vCPUs, summing to 69 min.", "Together these used 18 vCPU-hours."]}}